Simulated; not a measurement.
{"formula": "NaLiNpO4", "space_group": "Imma", "property": "effective masses", "method": {"name": "r²SCAN without spin–orbit coupling or phonons, as the bare bands' conductivity masses, averaged over each edge's carriers at 300 K", "program": "The DFT code and BoltzTraP2 26.3.1"}, "notes": ["A carrier's mass is the harmonic mean over directions.", "The distance to the next band is the least at one k-point, among the states within 0.1 eV of the edge.", "The moments are held in their order, which a real crystal may have lost at 300 K. Another order, even of nearly the same energy, can halve or double a heavy mass.", "Values are capped at 50 mₑ. A heavier mass is only rough, and the interpolation's noise can make it far too light.", "In reality an actinide's 5f bands are much changed by spin–orbit coupling and by correlation, which are left out, so the figures for any edge that is made of them are only a rough guide.", "The remaining notes are on the crystal's structure and ground state.", "A partly filled 5f shell has several states in r²SCAN, and a calculation can end in one that is up to 0.1 eV per atom above the lowest, with another gap and another ranking of the magnetic orders.", "The ground state's moments on neptunium are the spins alone, without the orbital moments that spin–orbit coupling brings. The real moments on neptunium, and their order, may be quite different, or they may vanish.", "r²SCAN puts the filled 5f levels of neptunium too high and the empty ones too low, so the real gap may be much wider than r²SCAN's, as it was by 1.5 to 2 eV in our tests of three dioxides.", "With spin–orbit coupling a gap in r²SCAN is usually too narrow, so it needn't be nearer the real one than the gap without.", "r²SCAN can choose the wrong magnetic order, or give one to a crystal that really has none."], "caution": "Some of these results are doubtful; see the notes after them.", "structure": {"cell": {"a": 6.745, "b": 6.984, "c": 7.936}, "sites": [["Na", "4e", 0, 0.25, 0.6111], ["Li", "4c", 0.25, 0.25, 0.25], ["Np", "4a", 0, 0, 0], ["O", "8h", 0, 0.0291, 0.2358], ["O", "8i", 0.1939, 0.25, 0.9975]], "relaxed_in": "r²SCAN", "starting_structure": "a calculated one from the Alexandria database"}, "values": {"electron_mass_mₑ": 6.1, "electron_masses_by_direction_mₑ": {"along b": 2.1, "along a": "over 50", "along c": "over 50"}, "electron_density_of_states_mass_mₑ": 12, "effective_density_of_conduction_states_at_300_K_per_cm3": 9.9e+20, "distance_to_the_next_conduction_band_of_its_spin_eV": 0.0, "hole_mass_mₑ": "over 50", "hole_masses_by_direction_mₑ": {"along a": "over 50", "along b": "over 50", "along c": "over 50"}, "hole_density_of_states_mass_mₑ": 40, "effective_density_of_valence_states_at_300_K_per_cm3": 6.3e+21, "distance_to_the_next_valence_band_of_its_spin_eV": 0.0}, "ground_state": {"method": "r²SCAN", "program": "dft", "energy_above_hull_meV_per_atom": 43, "magnetic_order": "antiferromagnetic"}, "notes_on_the_results": {"notes": ["Electrons: 2.15 mₑ along b, 60 along a and 76 along c, with a harmonic mean of 6.06. Their density-of-states mass, with all bands and valleys, is 11.6 mₑ. At the edge's own wavevector, the next band of its spin lies 0.05 eV higher. Among the states within 0.1 eV of the edge, that vertical distance falls to zero.", "Holes: 320 mₑ along a, 430 along b and 760 along c, with a harmonic mean of 440. Their density-of-states mass, with all bands and valleys, is 39.8 mₑ. Two bands of one spin meet at the edge, to within 5 meV.", "The gap of these bands, 1.55 eV, is well under HSE06's, 3.59, so their edges may be other states than the real ones, or have other shapes.", "The magnetic cell is twice as large as the crystal's primitive cell. That folds the bands, so the next band can be the same one, brought from another wavevector."], "on_the_method": {"known_error": "We have no test on magnets or on bands as narrow as its electrons' and holes', whose masses depend strongly on the functional, and whose real carriers often hop as small polarons."}}, "run_times": {"this_property": ["r²SCAN single point with band energies, 6 runs (28 atoms, 108 k-points, spin-polarised): from 34 s (bands at 44 k-points) to 2.5 min (bands at 213 k-points) on 16 vCPUs, summing to 7.7 min.", "BoltzTraP2, band interpolation and Boltzmann transport (28 atoms, 16 bands, 257 irreducible k-points): 5 s on 4 vCPUs (AMD EPYC).", "Together these used 2.1 vCPU-hours."]}}